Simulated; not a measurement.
{"formula": "V5Cr4Rh", "space_group": "P4/mmm", "property": "electric field gradients and quadrupole couplings", "method": {"name": "r²SCAN", "program": "dft", "known_error": "In our tests on 74 crystals, none a known magnet or with a U, 83 quadrupole couplings lay typically 10% from the measured ones, but small ones can be far off, and in four salts with nearly degenerate d orbitals Fe's Mössbauer splittings were mostly 1.6 to 3 times too large."}, "notes": ["The gradients are for atoms at rest. Vzz is the tensor's principal value of largest size. A coupling is the size of eQVzz/h, for the isotope's tabulated quadrupole moment Q (Stone, IAEA, INDC(NDS)-0833, 2021). A site's number counts its element's sites in the structure's order.", "The gradients are those of the magnetic state, whose order, uneven filling of the orbitals or slight distortion can give a site a gradient or an asymmetry that the structure's symmetry forbids. Where it makes a site's atoms differ, the largest is given. An NQR line leaves out the hyperfine field of that order, which would split it.", "The remaining notes are on the crystal's structure and ground state.", "r²SCAN puts the magnetic metals Cr, Fe and Co too low in energy beside many of their compounds, so one that has been made can seem unstable, most of all where that element is among its competing phases.", "r²SCAN can give a metal moments that are too large, or that the real one lacks, and can choose the wrong order."], "caution": "Some of these results are doubtful; see the notes after them.", "structure": {"cell": {"a": 2.945, "c": 14.808}, "sites": [["V", "1a", 0, 0, 0], ["V", "2g", 0, 0, 0.1984], ["V", "2g", 0, 0, 0.3919], ["Cr", "2h", 0.5, 0.5, 0.0993], ["Cr", "2h", 0.5, 0.5, 0.2985], ["Rh", "1d", 0.5, 0.5, 0.5]], "relaxed_in": "r²SCAN", "starting_structure": "a calculated one from the Alexandria database"}, "values": {"sites": {"V1": {"Vzz_1e21_V_per_m2": -0.07, "asymmetry": 0.0, "Vzz_axis": "along c", "isotope": "51V", "quadrupole_coupling_size_MHz": 0.085, "highest_NQR_line_MHz": 0.018}, "V2": {"Vzz_1e21_V_per_m2": -0.47, "asymmetry": 0.0, "Vzz_axis": "along c", "isotope": "51V", "quadrupole_coupling_size_MHz": 0.589, "highest_NQR_line_MHz": 0.126}, "V3": {"Vzz_1e21_V_per_m2": -0.2, "asymmetry": 0.0, "Vzz_axis": "along c", "isotope": "51V", "quadrupole_coupling_size_MHz": 0.252, "highest_NQR_line_MHz": 0.054}, "Cr1": {"Vzz_1e21_V_per_m2": 0.19, "asymmetry": 0.0, "isotope": "53Cr", "quadrupole_coupling_size_MHz": 0.702, "highest_NQR_line_MHz": 0.351}, "Cr2": {"Vzz_1e21_V_per_m2": 1.39, "asymmetry": 0.0, "isotope": "53Cr", "quadrupole_coupling_size_MHz": 5.05, "highest_NQR_line_MHz": 2.52}, "Rh": {"Vzz_1e21_V_per_m2": -3.89, "asymmetry": 0.0}}}, "ground_state": {"method": "r²SCAN", "program": "dft", "energy_above_hull_meV_per_atom": 63, "magnetic_order": "ferrimagnetic"}, "notes_on_the_results": {"notes": ["At V1, a coarser mesh of k-points changes the gradient by 59%.", "At V2, a coarser mesh of k-points changes the gradient by 8%.", "At V3, a coarser mesh of k-points changes the gradient by 9%.", "By Löwdin's projections, V1's d orbitals hold 3.93 electrons, and dxy + dx²−y² − (dxz + dyz)/2 − dz² is +0.01, with z along the axis of Vzz; V2's d orbitals hold 3.92 electrons, and dxy + dx²−y² − (dxz + dyz)/2 − dz² is +0.01, with z along the axis of Vzz; V3's d orbitals hold 3.87 electrons, and dxy + dx²−y² − (dxz + dyz)/2 − dz² is −0.01, with z along the axis of Vzz. These counts move charge from anions to cations, so they compare only between sites with like neighbours, and to about 0.03 electron. A positive imbalance makes Vzz more positive, but uneven p orbitals, which aren't counted, often outweigh it.", "At Cr1, Cr2 and Rh, a coarser mesh of k-points may change the gradient by up to a quarter, or by 0.04 × 10²¹ V/m² where it is small."]}, "run_times": {"this_property": ["r²SCAN single point with electric field gradients, 2 runs (10 atoms, spin-polarised): 74 s (1,350 k-points) and 1.9 min (3,136 k-points) on 16 vCPUs (AMD EPYC).", "r²SCAN single point (10 atoms, 676 k-points, spin-polarised): 2.1 min on 4 vCPUs (AMD EPYC).", "Together these used 58 vCPU-minutes."]}}